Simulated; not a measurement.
{"material": "amorphous SiO₂/largely crystalline HfO₂ with an oxide layer of 75% Ac and 25% Lu", "family": "dipole layers between amorphous silica and largely crystalline hafnia", "design": {"dopant": "Ac", "codopant": "Lu", "share": 25}, "added_cations_1e14_per_cm2": {"Ac": 5.44, "Lu": 1.81}, "method": "Learned potentials made this structure. NEP89 quenched the two films, and PET-MAD relaxed them, and then, with every mass set to 25 u, melted the middle of the stack at 5000 K, held it at 3200 K for 4.5 ps, cooled it to 1400 K in 9 ps and then to 100 K, and relaxed it. r²SCAN at 500 eV (PAW, Γ point, dipole correction) then relaxed it for up to 12 steps, towards 0.12 eV/Å. Atoms tagged 0 stayed where the potentials put them, and those tagged 2 moved as one body. The undoped stacks' and crystalline oxides' values were calculated beforehand in the DFT code, with the same PAW files. A threshold shift is the vacuum step of a blank, which is the same stack with a layer of HfO₂, less this stack's.", "check_against_measurements": "This method missed its check: for six elements, differences between mean shifts were 0.32 V off, where 0.25 was allowed and predicting no change gives 0.44. That supports a large change's direction, and not its size. The other quantities are unchecked. No measured shift was compared for Ac. No measured shift was compared for Lu.", "limits": "There is no silicon channel, gate metal or fixed charge, and the layer was put at the interface by hand. The potentials have no explicit long-range electrostatics. PET-MAD's energies favour large dipoles more than r²SCAN's do, so it probably exaggerates differences between layers. The slab's free faces can set its gap. The melt's height is fixed by an assumed volume for each oxide, which the added thickness mostly repeats.", "note": "This is one small glass. Its step scatters from glass to glass by 0.6 to 1.2 V, depending on the layer, so only the mean of many is a prediction. A state's shares are as the DFT code divides it among the atoms, and another division would give other shares.", "zero_of_the_shifts": "The blank only adds HfO₂ to HfO₂, which should shift nothing, yet its vacuum step lies 0.26 ± 0.05 V from that of the stack with no layer, for an unknown cause. So the zero of these shifts is unsure by about that much, and those from the blank were mostly more negative than the measured ones.", "threshold_shift_of_all_cells_V": {"mean": -0.499, "standard_error": 0.071, "cells": 128, "mean_from_the_stack_with_no_layer": -0.234}, "r2SCAN": {"vacuum_step_hafnia_less_silica_eV": 0.701, "slab_gap_eV": 3.2, "highest_filled_state_shares": {"O": 0.95, "Si": 0.0, "Hf": 0.04, "Ac": 0.0, "Lu": 0.01}, "lowest_empty_state_shares": {"O": 0.63, "Si": 0.33, "Hf": 0.0, "Ac": 0.04, "Lu": 0.0}, "threshold_shift_V": -1.667, "largest_force_left_eV_per_angstrom": 0.096, "dopants": {"Ac": {"effective_coordination_number": 5.14, "oxygen_bond_angstrom": 2.506, "share_of_its_oxygens_on_Si": 0.67, "share_of_its_oxygens_on_Hf": 0.41}, "Lu": {"effective_coordination_number": 6.17, "oxygen_bond_angstrom": 2.251, "share_of_its_oxygens_on_Si": 0.55, "share_of_its_oxygens_on_Hf": 0.55}}, "Si_O_Si_bridges": 39, "oxygens_on_one_Si": 18, "O_O_bonds": 0}, "HSE06_on_that_structure": {"vacuum_step_hafnia_less_silica_eV": 0.673, "slab_gap_eV": 4.12}, "structure_from_the_learned_potentials": {"cell_angstrom": [10.5, 10.5, 30.0], "elements": "O Si Si Si O O O Si O O O O O O O Si O O Si Si O O Si O O Si O O Si O Si O Si O Si O O O Si O O O O O Si Si O O O Si O O O O Si O O Si O O O O O Si O Si O Si Si Si O O O O Hf O O O Hf Hf O Hf O Hf Hf O O Hf O O O O Hf O O O O Hf Hf O O O Hf O O Hf O O O O Hf O Hf Hf O O Hf Hf Hf O O O O O O O O O Hf O O Hf Hf Hf Hf O O O O Hf O O O O O O Ac O O O O O Ac Lu O O Lu O O Ac Ac O Ac Ac", "tags": "00010101100101010011101101110001011110000001000010010101011110101100010112121211111222221212111212222222112122211212121121221211112122121122211111111111111111111111", "positions_angstrom": [[7.743, 0.365, 5.831], [9.655, 6.299, 8.45], [7.18, 1.645, 6.706], [0.992, 7.343, 12.708], [1.966, 5.513, 6.033], [2.786, 4.0, 9.975], [10.245, 7.582, 7.665], [0.834, 1.129, 10.466], [10.288, 8.345, 13.123], [6.762, 8.245, 5.637], [7.498, 1.3, 8.284], [7.924, 9.825, 12.775], [8.402, 5.485, 7.799], [5.308, 0.037, 12.368], [0.429, 5.288, 8.372], [2.155, 7.943, 15.359], [3.124, 0.401, 7.058], [3.268, 7.054, 7.796], [2.412, 9.122, 10.567], [2.74, 3.204, 11.381], [5.462, 2.359, 13.591], [9.973, 4.476, 6.08], [7.102, 6.655, 15.567], [6.256, 8.129, 11.62], [5.882, 6.712, 7.624], [8.294, 4.234, 14.393], [0.483, 5.87, 12.382], [7.158, 10.135, 10.397], [1.796, 0.036, 7.928], [5.55, 1.588, 6.507], [4.544, 6.226, 8.382], [9.841, 0.722, 10.757], [3.195, 3.532, 8.474], [9.287, 6.562, 9.991], [4.519, 1.4, 12.735], [1.861, 0.034, 11.157], [7.356, 8.105, 14.906], [1.057, 1.199, 8.822], [6.973, 10.341, 8.833], [4.412, 6.795, 5.497], [4.245, 4.676, 8.0], [9.366, 8.758, 5.646], [4.045, 2.17, 8.583], [6.761, 7.178, 17.089], [7.913, 9.271, 6.226], [8.308, 4.665, 6.402], [7.144, 5.593, 5.598], [2.264, 9.379, 8.973], [2.876, 4.007, 12.746], [2.872, 6.86, 6.218], [5.365, 10.351, 8.475], [4.845, 6.5, 9.922], [7.734, 9.245, 7.875], [3.938, 2.088, 11.378], [6.051, 6.814, 6.012], [1.198, 2.54, 11.255], [7.751, 3.126, 6.376], [6.588, 9.696, 11.93], [1.415, 1.133, 15.535], [1.408, 7.981, 11.193], [3.862, 8.653, 11.009], [1.903, 3.441, 7.462], [2.122, 7.296, 13.845], [0.908, 4.65, 6.939], [7.529, 4.64, 12.968], [4.832, 7.357, 11.3], [0.64, 10.018, 6.956], [0.274, 8.526, 6.465], [4.538, 0.976, 7.625], [2.837, 0.532, 15.087], [1.712, 7.989, 5.828], [3.17, 1.035, 13.588], [0.602, 5.839, 18.866], [2.053, 5.695, 22.681], [9.799, 2.214, 20.284], [10.026, 2.199, 22.475], [8.454, 2.358, 18.572], [2.054, 9.195, 22.684], [4.701, 2.061, 20.444], [4.442, 5.651, 20.425], [6.205, 9.235, 18.833], [9.709, 5.676, 20.35], [8.672, 0.35, 20.175], [3.52, 9.194, 24.082], [6.184, 0.451, 22.98], [7.299, 2.202, 22.682], [4.771, 5.7, 22.497], [6.184, 7.449, 22.98], [5.938, 2.006, 18.932], [4.814, 0.448, 24.454], [3.486, 8.878, 18.487], [7.63, 3.951, 24.498], [9.965, 9.286, 20.397], [5.896, 3.956, 20.807], [5.692, 5.668, 18.887], [7.296, 9.2, 22.685], [5.907, 7.407, 20.781], [3.519, 2.193, 24.082], [8.776, 2.199, 24.062], [10.068, 7.449, 24.429], [7.628, 0.452, 24.497], [10.025, 5.698, 22.475], [3.518, 5.694, 24.079], [4.771, 9.199, 22.498], [0.697, 7.449, 20.867], [5.758, 2.405, 15.81], [2.371, 7.443, 24.498], [5.843, 0.361, 20.945], [2.372, 3.944, 24.497], [4.815, 7.445, 24.455], [0.94, 0.444, 22.963], [3.486, 0.535, 19.981], [1.994, 7.474, 19.237], [0.939, 3.944, 22.96], [4.172, 3.836, 15.221], [2.371, 0.444, 24.503], [7.082, 3.858, 19.057], [8.776, 5.698, 24.062], [1.773, 4.165, 18.994], [0.641, 4.032, 20.804], [10.07, 3.946, 24.43], [0.705, 9.02, 18.829], [10.067, 0.449, 24.43], [4.815, 3.948, 24.456], [3.401, 7.517, 20.679], [4.772, 2.201, 22.499], [2.345, 3.988, 17.078], [2.976, 9.403, 15.16], [4.645, 9.259, 20.304], [0.645, 0.488, 20.796], [2.054, 2.193, 22.684], [7.08, 7.232, 19.103], [0.939, 7.445, 22.96], [8.775, 9.198, 24.062], [7.502, 0.55, 18.462], [7.298, 5.699, 22.683], [3.147, 5.821, 18.792], [0.689, 2.426, 18.781], [7.629, 7.449, 24.497], [6.184, 3.95, 22.98], [10.024, 9.199, 22.475], [7.524, 3.022, 15.089], [8.627, 3.88, 20.586], [6.005, 3.811, 17.181], [8.782, 9.921, 17.48], [9.812, 3.837, 13.938], [9.528, 4.455, 11.525], [3.994, 1.005, 16.126], [4.495, 6.362, 12.456], [3.186, 7.061, 16.222], [8.256, 5.577, 18.839], [0.714, 8.334, 15.902], [1.861, 0.445, 18.227], [5.159, 4.684, 13.465], [8.332, 5.595, 15.343], [3.416, 3.704, 20.124], [4.34, 5.242, 16.891], [8.702, 7.646, 20.228], [6.565, 0.66, 16.52], [1.679, 3.62, 14.879], [5.194, 9.099, 16.553], [5.709, 5.963, 15.119], [9.225, 9.511, 15.212], [9.371, 8.9, 11.015]]}, "structure_after_r2SCAN": {"cell_angstrom": [10.5, 10.5, 30.0], "elements": "O Si Si Si O O O Si O O O O O O O Si O O Si Si O O Si O O Si O O Si O Si O Si O Si O O O Si O O O O O Si Si O O O Si O O O O Si O O Si O O O O O Si O Si O Si Si Si O O O O Hf O O O Hf Hf O Hf O Hf Hf O O Hf O O O O Hf O O O O Hf Hf O O O Hf O O Hf O O O O Hf O Hf Hf O O Hf Hf Hf O O O O O O O O O Hf O O Hf Hf Hf Hf O O O O Hf O O O O O O Ac O O O O O Ac Lu O O Lu O O Ac Ac O Ac Ac", "tags": "00010101100101010011101101110001011110000001000010010101011110101100010112121211111222221212111212222222112122211212121121221211112122121122211111111111111111111111", "positions_angstrom": [[7.743, 0.365, 5.831], [9.655, 6.299, 8.45], [7.18, 1.645, 6.706], [0.862, 6.966, 12.531], [1.966, 5.513, 6.033], [2.78, 3.972, 9.967], [10.245, 7.582, 7.665], [0.703, 1.139, 10.444], [10.122, 7.928, 12.944], [6.762, 8.245, 5.637], [7.498, 1.3, 8.284], [7.937, 9.772, 12.736], [8.402, 5.485, 7.799], [5.304, -0.019, 12.349], [0.429, 5.288, 8.372], [2.062, 7.7, 15.195], [3.124, 0.401, 7.058], [3.268, 7.054, 7.796], [2.285, 8.998, 10.562], [2.728, 3.142, 11.353], [5.341, 2.281, 13.542], [9.973, 4.476, 6.08], [6.968, 6.543, 15.558], [6.2, 8.112, 11.57], [5.882, 6.712, 7.624], [8.105, 4.105, 14.391], [0.482, 5.481, 12.102], [7.151, 10.116, 10.382], [1.796, 0.036, 7.928], [5.55, 1.588, 6.507], [4.544, 6.226, 8.382], [9.654, 0.987, 10.668], [3.195, 3.532, 8.474], [9.229, 6.607, 9.95], [4.437, 1.307, 12.675], [1.452, -0.19, 11.124], [7.131, 7.973, 14.826], [1.057, 1.199, 8.822], [6.973, 10.341, 8.833], [4.412, 6.795, 5.497], [4.245, 4.676, 8.0], [9.366, 8.758, 5.646], [4.045, 2.17, 8.583], [6.774, 7.086, 17.087], [7.913, 9.271, 6.226], [8.308, 4.665, 6.402], [7.144, 5.593, 5.598], [2.264, 9.379, 8.973], [2.928, 3.92, 12.713], [2.872, 6.86, 6.218], [5.365, 10.351, 8.475], [4.797, 6.523, 9.918], [7.734, 9.245, 7.875], [3.873, 1.964, 11.288], [6.051, 6.814, 6.012], [1.208, 2.465, 11.268], [7.751, 3.126, 6.376], [6.587, 9.647, 11.917], [1.201, 0.781, 15.302], [1.363, 7.754, 11.086], [3.752, 8.644, 11.058], [1.903, 3.441, 7.462], [1.912, 6.921, 13.756], [0.908, 4.65, 6.939], [7.305, 4.478, 12.978], [4.765, 7.359, 11.321], [0.64, 10.018, 6.956], [0.274, 8.526, 6.465], [4.538, 0.976, 7.625], [2.666, 0.252, 14.894], [1.712, 7.989, 5.828], [3.054, 0.896, 13.449], [0.347, 5.603, 18.86], [1.744, 5.475, 22.686], [9.568, 1.987, 20.273], [9.717, 1.98, 22.479], [8.253, 2.191, 18.551], [1.745, 8.975, 22.688], [4.435, 1.836, 20.436], [4.2, 5.461, 20.402], [5.994, 9.051, 18.804], [9.462, 5.459, 20.348], [8.424, 0.118, 20.118], [3.21, 8.974, 24.086], [5.875, 0.231, 22.984], [6.99, 1.982, 22.686], [4.462, 5.48, 22.502], [5.875, 7.229, 22.984], [5.776, 1.792, 19.019], [4.505, 0.228, 24.458], [3.228, 8.637, 18.452], [7.321, 3.731, 24.503], [9.72, 9.077, 20.411], [5.627, 3.786, 20.809], [5.432, 5.512, 18.826], [6.987, 8.981, 22.689], [5.637, 7.193, 20.775], [3.21, 1.974, 24.086], [8.467, 1.979, 24.067], [9.759, 7.23, 24.433], [7.319, 0.232, 24.502], [9.716, 5.478, 22.479], [3.209, 5.474, 24.084], [4.462, 8.98, 22.503], [0.426, 7.214, 20.871], [5.566, 2.239, 15.78], [2.062, 7.224, 24.502], [5.526, 0.13, 20.967], [2.062, 3.724, 24.502], [4.506, 7.226, 24.459], [0.63, 0.224, 22.967], [3.246, 0.341, 19.861], [1.729, 7.255, 19.235], [0.63, 3.724, 22.964], [3.999, 3.668, 15.211], [2.062, 0.224, 24.507], [6.85, 3.638, 19.092], [8.467, 5.478, 24.066], [1.524, 3.928, 18.974], [0.384, 3.812, 20.795], [9.761, 3.726, 24.435], [0.439, 8.786, 18.836], [9.758, 0.229, 24.434], [4.506, 3.728, 24.46], [3.132, 7.309, 20.673], [4.463, 1.981, 22.503], [2.119, 3.743, 17.047], [2.887, 9.129, 14.822], [4.382, 9.059, 20.256], [0.366, 0.269, 20.826], [1.745, 1.973, 22.688], [6.844, 7.044, 19.106], [0.63, 7.225, 22.964], [8.466, 8.979, 24.066], [7.337, 0.382, 18.372], [6.989, 5.48, 22.687], [2.885, 5.609, 18.773], [0.48, 2.176, 18.794], [7.32, 7.229, 24.501], [5.875, 3.73, 22.985], [9.715, 8.979, 22.479], [7.344, 2.922, 15.147], [8.375, 3.645, 20.605], [5.734, 3.552, 17.223], [8.726, 9.962, 17.338], [9.603, 3.679, 13.884], [9.276, 4.157, 11.495], [3.754, 0.742, 15.993], [4.456, 6.352, 12.471], [3.1, 6.871, 16.098], [7.999, 5.366, 18.884], [0.684, 8.158, 15.839], [1.588, 0.178, 18.075], [5.014, 4.61, 13.505], [8.192, 5.487, 15.292], [3.174, 3.496, 20.092], [4.104, 5.022, 16.92], [8.453, 7.449, 20.223], [6.307, 0.505, 16.523], [1.552, 3.358, 14.802], [4.995, 8.883, 16.488], [5.564, 5.809, 15.221], [9.159, 9.291, 15.124], [9.423, 8.929, 10.943]]}, "run_times": ["melt and quench of 2 cells with the learned potential PET-MAD, 64 runs (164 atoms): 3,224 to 7,169 s each on 4 vCPUs (AMD EPYC, Intel Xeon).", "r²SCAN relaxation, 128 runs (164 atoms): 343 to 2,541 s each on 16 vCPUs (AMD EPYC, Intel Xeon).", "HSE06 single point, 4 runs (164 atoms): 760 to 2,092 s each on 16 vCPUs (AMD EPYC, Intel Xeon)."]}